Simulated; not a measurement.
{"formula": "CdGeN2", "space_group": "I-42d", "property": "quasiparticle band gap", "method": {"name": "G₀W₀ from r²SCAN with the DFT code's correction for the incomplete basis, without phonons or spin–orbit coupling, but for the values that name the coupling", "program": "The DFT code, with the basis correction from", "known_error": "In our tests on 12 compounds of Cd, G₀W₀ from r²SCAN with the basis correction and the self-energy's diagonal alone missed 12 measured band gaps by 0.1 eV on average (by 4% in the median) and by 0.3 at worst, and was too wide in 5 and too narrow in 7. Spin–orbit coupling was included in those tests. No compound in those tests contains N, or has a measured gap over 2.58 eV, so the error may be larger here."}, "notes": ["For the gap with spin–orbit coupling, each band edge is moved as the coupling moves it in r²SCAN.", "Excitons absorb light below this gap: by some tens of meV in a covalent semiconductor, by up to several tenths of an eV in an oxide, and by 1 to 4 eV where molecular ions or separate groups, such as NO₂⁻ or VO₄³⁻, hold them.", "Coordinates of k are in the reciprocal axes of the conventional cell."], "caution": "Some of these results are doubtful; see the notes after them.", "values": {"band_gap_eV": 2.17, "gap_type": "direct, or nearly so", "valence_top_at": "Γ", "conduction_bottom_at": "Γ", "least_direct_gap_eV": 2.17, "numerical_error_eV": 0.25, "quasiparticle_weight_at_valence_top": 0.77, "quasiparticle_weight_at_conduction_bottom": 0.81, "gap_between_the_same_states_in_r²SCAN_eV": 1.23, "gap_between_the_same_states_with_bare_exchange_eV": 8.2, "band_gap_with_spin_orbit_eV": 2.17, "least_direct_gap_with_spin_orbit_eV": 2.17}, "structure": {"cell": {"a": 4.92, "c": 8.624}, "sites": [["Cd", "4a", 0, 0, 0], ["Ge", "4b", 0, 0, 0.5], ["N", "8d", 0.3186, 0.25, 0.125]], "relaxed_in": "r²SCAN", "starting_structure": "a calculated one from the Materials Project"}, "ground_state": {"method": "r²SCAN", "program": "dft", "energy_above_hull_meV_per_atom": 10, "band_gap_eV": 1.23, "magnetic_order": "none"}, "notes_on_the_results": {"notes": ["Other k-points, in another valley or along a flat band, lie so near an edge in energy that whether the gap is direct is too close to tell. Taken at face value, the valence band is 0.03 eV lower at a point near k = (0.6, 0, 0) than at Γ.", "On 128 k-points, with the screening and the empty bands cut off at 100 eV, G₀W₀'s gap is an unconverged 1.83 eV between the final edge states. Extrapolating the mesh, from 64 and 128 points, changes that by +0.03 eV. The DFT code's own correction for the incomplete basis, taken from two further runs on that finer mesh, one without it and one with it and with the program's own choice of bands and screening cutoff, changes it by +0.31 eV. The numerical error is about ±0.25 eV, mostly from the basis. The basis's share of that error isn't measured for this crystal, but is taken as 40% of the correction, and at least 0.25 eV.", "The compact d levels of Cd converge very slowly with the basis in GW, so where they form a band edge, the gap rests on the DFT code's correction for that basis, and may be off by a few tenths of an eV. Its accuracy isn't established for Cd, where the error may be larger.", "Spin–orbit coupling changes r²SCAN's gap by under 0.02 eV.", "As is usual, this G₀W₀ takes only the self-energy's diagonal, and linearises the quasiparticle equation. The weights Z are from the runs without the basis correction.", "The DFT code gives the quasiparticle levels and their correction for the basis, and our own scripts extrapolate them in k-points and interpolate them onto a denser mesh of k-points.", "The remaining notes are on the crystal's structure and ground state.", "The crystal lies 10 meV per atom above another structure of this formula, one from the Materials Project in space group Pna2_1."]}, "run_times": {"this_property": ["G₀W₀@r²SCAN quasiparticle energies with their ground state (8 atoms, 4×4×4 k-mesh, 281 bands, 100 eV screening cutoff): 23 s on 4 vCPUs (AMD EPYC).", "G₀W₀@r²SCAN quasiparticle energies with their ground state (8 atoms, 128 k-points, 281 bands, 100 eV screening cutoff): 20 s on 16 vCPUs (AMD EPYC).", "r²SCAN single point with band energies (8 atoms, 5×5×5 k-mesh, bands at 19 k-points): 7 s on 4 vCPUs (AMD EPYC).", "G₀W₀@r²SCAN quasiparticle energies without the basis correction, with their ground state (8 atoms, 128 k-points, 281 bands, 100 eV screening cutoff): 52 s on 4 vCPUs (Intel Xeon).", "G₀W₀@r²SCAN quasiparticle energies with the basis correction, with their ground state (8 atoms, 128 k-points, 198 bands, 100 eV screening cutoff): 56 s on 4 vCPUs (Intel Xeon).", "r²SCAN+SOC single point with band energies (8 atoms, 5×5×5 k-mesh, with a search for the band edges over many further k-points): 8 s on 16 vCPUs (AMD EPYC).", "Together these used 17 vCPU-minutes."]}}